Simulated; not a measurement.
{"formula": "PbCd2UO6", "space_group": "R-3", "property": "Bader charges", "method": {"name": "r²SCAN, with Bader's analysis of the density", "program": "our DFT code", "known_error": "In our tests on over 100 crystals, our DFT code's and VASP's mean charges of an element differed by 0.01 e in the median, and by about 0.3 e at most, in perchlorates, where our DFT code's match a calculation with all the electrons."}, "notes": ["A Bader charge is not an oxidation state: in a salt it's usually smaller, and in an alloy it also counts how the atoms share the space.", "Our own script averages the atoms' charges, and gives any maximum of the density on a bond between two like atoms of a non-metal or metalloid to those atoms.", "The values leave out spin–orbit coupling.", "The remaining notes are on the crystal's structure and ground state.", "Where empty 5f levels set the gap, that in r²SCAN can be far narrower than a hybrid functional's, and we haven't tested it against measurement.", "With spin–orbit coupling a gap in r²SCAN is usually too narrow, so it needn't be nearer the real one than the gap without."], "values": {"mean_charges_e": {"Pb": 1.46, "Cd": 1.31, "U": 2.97, "O": -1.17}, "mean_basin_volumes_Å3": {"Pb": 21.2, "Cd": 16.0, "U": 14.3, "O": 14.6}}, "structure": {"cell": {"a": 5.935, "c": 15.229}, "sites": [["Pb", "3a", 0, 0, 0], ["Cd", "6c", 0, 0, 0.2857], ["U", "3b", 0, 0, 0.5], ["O", "18f", 0.0061, 0.2826, 0.4161]], "relaxed_in": "r²SCAN", "starting_structure": "a calculated one from the Alexandria database"}, "ground_state": {"method": "r²SCAN", "program": "our DFT code", "energy_above_hull_meV_per_atom": 53, "magnetic_order": "none"}, "run_times": {"this_property": ["Our DFT code, r²SCAN single point with Bader charges (10 atoms, 320 k-points): 37 s on 4 vCPUs (Intel Xeon)."]}}